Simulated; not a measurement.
{"formula": "CsCrP2Se5S2", "space_group": "C2", "property": "band gap", "method": {"name": "HSE06, without phonons or spin–orbit coupling", "program": "dft", "known_error": "In our tests on 44 magnetic insulators of 3d metals, HSE06 missed the measured gap, mostly an edge of absorption, by 0.7 eV on average, and was usually too wide."}, "notes": ["Whether the gap is direct is judged in the zone of the magnetic cell, which is twice as large as the crystal's primitive cell and folds its bands.", "HSE06 can open a false gap in a magnetic chalcogenide, pnictide or intermetallic compound of V, Cr, Fe, Co or Ni that is really a metal, or make a real gap far too wide: in one of our tests three times the measured one.", "Excitations within a partly filled d shell can absorb light far below this gap.", "The remaining notes are on the crystal's structure and ground state.", "r²SCAN+rVV10 can choose the wrong magnetic order, or give one to a crystal that really has none."], "values": {"band_gap_eV": 2.58, "gap_type": "indirect", "least_direct_gap_eV": 2.66}, "structure": {"cell": {"a": 9.039, "b": 9.729, "c": 6.946, "beta": 99.29}, "sites": [["Cs", "2a", 0, 0, 0], ["Cr", "2b", 0, 0.5807, 0.5], ["P", "4c", 0.2013, 0.2395, 0.5767], ["Se", "2b", 0, 0.0944, 0.5], ["Se", "4c", 0.1472, 0.6118, 0.2197], ["Se", "4c", 0.1824, 0.7581, 0.6749], ["S", "4c", 0.1452, 0.4115, 0.7099]], "relaxed_in": "r²SCAN+rVV10", "starting_structure": "a calculated one from the Open Quantum Materials Database"}, "ground_state": {"method": "r²SCAN+rVV10", "program": "dft", "energy_above_hull_meV_per_atom": 0, "band_gap_eV": 1.83, "magnetic_order": "antiferromagnetic"}, "run_times": {"this_property": ["HSE06 single point with band energies (22 atoms, 12 k-points, bands at 8 k-points, spin-polarised): 2.1 min on 16 vCPUs (Intel Xeon)."]}}